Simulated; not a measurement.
{"formula": "Cu2MgGeSe4", "space_group": "I-42m", "property": "Seebeck coefficient against doping and temperature", "of": {"carriers": "holes"}, "method": {"name": "Boltzmann equation at a constant relaxation time, on HSE06's bands with spin–orbit coupling, as our own script fitted them to its levels and r²SCAN's", "program": "The DFT code and BoltzTraP2 26.3.1", "known_error": "In our tests on 16 doped crystals with gaps under 1 eV in r²SCAN, it missed 66 measured coefficients by 20 μV/K in the median, and nine in ten by under 70."}, "notes": ["BoltzTraP2 interpolated the bands from 141 k-points that symmetry leaves distinct, and misses further points near the edges by about 2 meV.", "Each mass is that of one parabolic band with as many holes and the same conductivity or Seebeck coefficient.", "The values without an axis are for grains of all orientations side by side.", "While one sign of carrier conducts, the coefficient depends on how the relaxation time changes with energy, and not on its length. The second set of values has scattering in proportion to the density of states, which in doped crystals missed measurements by more, nearly always falling short, and sometimes had the wrong sign.", "Doping only moves the Fermi level in the static crystal's bands, which is crude at 10²¹ per cm³. Phonon drag and polarons are left out, and whether the crystal can be so doped or so heated isn't calculated.", "The remaining notes are on the crystal's structure and ground state.", "r²SCAN puts Cu's and Ag's filled d levels too high, so such a compound's gap is typically 0.6 to 1.1 eV too narrow, and can close."], "caution": "Some of these results are doubtful; see the notes after them.", "values": {"net_doping_per_cm3": [1e+18, 1e+19, 1e+20, 1e+21], "seebeck_coefficient_microvolt_per_K": {"300 K": [508, 314, 144, 59], "600 K": [626, 429, 243, 109], "900 K": [696, 503, 311, 149]}, "seebeck_coefficient_with_scattering_by_density_of_states_microvolt_per_K": {"300 K": [420, 233, 86, 26], "600 K": [536, 340, 160, 48], "900 K": [509, 406, 218, 72]}, "seebeck_coefficient_by_axis_microvolt_per_K": {"a": {"300 K": [508, 315, 145, 60], "600 K": [627, 430, 244, 111], "900 K": [699, 506, 314, 154]}, "c": {"300 K": [508, 313, 142, 56], "600 K": [623, 426, 240, 102], "900 K": [688, 495, 303, 138]}}, "conductivity_over_relaxation_time_1e18_per_ohm_m_s": {"300 K": [0.039, 0.39, 3.8, 33], "600 K": [0.036, 0.36, 3.5, 32], "900 K": [0.034, 0.34, 3.3, 31]}, "conductivity_over_relaxation_time_by_axis_1e18_per_ohm_m_s": {"a": {"300 K": [0.04, 0.4, 3.9, 34], "600 K": [0.037, 0.37, 3.7, 34], "900 K": [0.035, 0.35, 3.5, 32]}, "c": {"300 K": [0.037, 0.37, 3.5, 30], "600 K": [0.034, 0.34, 3.3, 29], "900 K": [0.031, 0.31, 3.0, 27]}}, "undoped_seebeck_coefficient_microvolt_per_K": {"600 K": -612, "900 K": -362}, "undoped_seebeck_coefficient_with_scattering_by_density_of_states_microvolt_per_K": {"600 K": -954, "900 K": -630}, "undoped_seebeck_coefficient_by_axis_microvolt_per_K": {"a": {"600 K": -587, "900 K": -348}, "c": {"600 K": -657, "900 K": -390}}, "undoped_conductivity_over_relaxation_time_1e18_per_ohm_m_s": {"600 K": 5.5e-05, "900 K": 0.0043}, "undoped_conductivity_over_relaxation_time_by_axis_1e18_per_ohm_m_s": {"a": {"600 K": 5.4e-05, "900 K": 0.0043}, "c": {"600 K": 5.8e-05, "900 K": 0.0044}}, "undoped_carriers_of_each_sign_per_cm3": {"600 K": 290000000000000.0, "900 K": 2.8e+16}, "fermi_level_below_the_valence_band_top_eV": {"300 K": [-0.08, -0.02, 0.07, 0.25], "600 K": [-0.23, -0.11, 0.03, 0.24], "900 K": [-0.4, -0.23, -0.04, 0.21]}, "conductivity_mass_in_electron_masses": {"300 K": [0.72, 0.73, 0.75, 0.86], "600 K": [0.78, 0.78, 0.8, 0.87], "900 K": [0.84, 0.84, 0.85, 0.92]}, "seebeck_mass_in_electron_masses": {"300 K": [1.1, 1.1, 1.2, 2.0], "600 K": [1.4, 1.4, 1.5, 2.0], "900 K": [1.7, 1.7, 1.7, 2.0]}, "highest_power_factor_over_relaxation_time_1e10_W_per_m_K2_s": {"300 K": 11, "600 K": 38, "900 K": 68}, "doping_at_that_power_factor_per_cm3": {"300 K": 1e+21, "600 K": 1e+21, "900 K": 1e+21}, "seebeck_coefficient_at_that_power_factor_microvolt_per_K": {"300 K": 59, "600 K": 109, "900 K": 149}, "with_a_coefficient_of_at_least_100_microvolt_per_K": {"highest_power_factor_over_relaxation_time_1e10_W_per_m_K2_s": {"300 K": 8.3}, "doping_at_that_power_factor_per_cm3": {"300 K": 2e+20}, "seebeck_coefficient_at_that_power_factor_microvolt_per_K": {"300 K": 102}}, "gap_of_these_bands_eV": 1.15}, "structure": {"cell": {"a": 5.72, "c": 11.06}, "sites": [["Cu", "4d", 0, 0.5, 0.25], ["Mg", "2a", 0, 0, 0], ["Ge", "2b", 0, 0, 0.5], ["Se", "8i", 0.2357, 0.2357, 0.3678]], "relaxed_in": "r²SCAN", "starting_structure": "a calculated one, made by putting other elements into a structure from the Materials Project or the Crystallography Open Database and relaxing it with the learned potential PET-OMat"}, "ground_state": {"method": "r²SCAN", "program": "dft", "energy_above_hull_meV_per_atom": 18, "magnetic_order": "none"}, "notes_on_the_results": {"notes": ["The bands are r²SCAN's, corrected by a fit to HSE06's own levels at 48 k-points. Near the edges the fit misses a point that is left out of it by about 7 meV, on average.", "The bands have a gap of 1.15 eV, against a gap of 0.42 eV in r²SCAN with spin–orbit coupling.", "Within 0.3 eV of their top, the valence bands have maxima at Γ (one valley), at Γ (one valley, 0.02 eV lower) and at Γ (one valley, 0.23 eV lower).", "At 900 K and light doping, the undoped crystal's own electrons and holes shrink the second set's values, which then hang on the gap.", "The undoped values hang on the gap, and the coefficient above all on the assumption that electrons and holes have the same relaxation time. At 600 and 900 K they hold only for a perfect crystal, since a real one's defects can outnumber so few carriers. At 600 K the coefficient can be tens of μV/K off, since the sums count no state over 18 kT from the Fermi level. At 300 K the gap is too wide for the sums to give them.", "The highest power factor is sought among the dopings of 10¹⁷ to 10²¹ per cm³ that give the coefficient the carriers' own sign, and leave the Fermi level within 0.5 eV of the gap. At 300, 600 and 900 K it is still rising at one of those limits. At 300 K its coefficient is under 100 μV/K in size, so the carriers' own conduction of heat would leave a poor thermoelectric."]}, "run_times": {"this_property": ["r²SCAN+SOC single point with band energies, 4 runs (8 atoms, 5×5×5 k-mesh): from 14 s (bands at 16 k-points) to 39 s (bands at 81 k-points) on 16 vCPUs (AMD EPYC), summing to 1.7 min.", "r²SCAN+SOC single point with band energies (8 atoms, 5×5×5 k-mesh, bands at 6 k-points): 42 s on 4 vCPUs (AMD EPYC).", "Gaussian-process model of a hybrid's correction to the bands, 4 runs: 1 to 3 s each on 4 vCPUs (Intel Xeon), summing to 7 s.", "HSE06+SOC single point with band energies, 3 runs (8 atoms, 3×3×3 k-mesh, light settings): from 2.3 min (bands at 12 k-points) to 3.6 min (bands at 18 k-points) on 16 vCPUs (AMD EPYC), summing to 8.8 min.", "BoltzTraP2, band interpolation and Boltzmann transport (8 atoms, 10 bands, 141 irreducible k-points): 8 s on 4 vCPUs (Intel Xeon).", "BoltzTraP2, band interpolation and search for valleys (8 atoms, 10 bands, 141 irreducible k-points): 8 s on 4 vCPUs (Intel Xeon).", "Together these used 2.9 vCPU-hours."]}}